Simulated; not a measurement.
{"formula": "CsNaS", "space_group": "P4/nmm", "property": "Bader charges", "method": {"name": "r²SCAN+rVV10, with Bader's analysis of the density", "program": "our DFT code", "known_error": "In our tests on over 100 crystals, our DFT code's and VASP's mean charges of an element differed by 0.01 e in the median, and by about 0.3 e at most, in perchlorates, where our DFT code's match a calculation with all the electrons."}, "notes": ["A Bader charge is not an oxidation state: in a salt it's usually smaller, and in an alloy it also counts how the atoms share the space.", "Our own script averages the atoms' charges, and gives any maximum of the density on a bond between two like atoms of a non-metal or metalloid to those atoms.", "The remaining notes are on the crystal's structure and ground state.", "The gap in r²SCAN+rVV10 is typically 20 to 30% too narrow, by our tests."], "caution": "The crystal's structure or ground state is in some doubt; see the notes after the results.", "values": {"mean_charges_e": {"Cs": 0.74, "Na": 0.82, "S": -1.56}, "mean_basin_volumes_Å3": {"Cs": 38.3, "Na": 9.6, "S": 40.6}}, "structure": {"origin_choice": 2, "cell": {"a": 4.763, "c": 7.806}, "sites": [["Cs", "2c", 0.25, 0.25, 0.3523], ["Na", "2a", 0.75, 0.25, 0], ["S", "2c", 0.25, 0.25, 0.8078]], "relaxed_in": "r²SCAN+rVV10", "starting_structure": "a measured one from the Crystallography Open Database"}, "ground_state": {"method": "r²SCAN+rVV10", "program": "our DFT code", "energy_above_hull_meV_per_atom": 0, "magnetic_order": "none"}, "notes_on_the_results": {"notes": ["The remaining notes are on the crystal's structure and ground state.", "Learned potentials relaxed some other structures of this formula and put them higher, and DFT didn't calculate them, so one may still be lower."]}, "run_times": {"this_property": ["Our DFT code, r²SCAN+rVV10 single point with Bader charges (6 atoms, 216 k-points): 6 s on 4 vCPUs (AMD EPYC)."]}}